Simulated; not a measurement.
{"formula": "Na4MgIn3", "space_group": "P-4m2", "property": "plasma frequency and Fermi velocity", "method": {"name": "r²SCAN", "program": "The DFT code and BoltzTraP2 26.3.1", "known_error": "In our tests on 28 metals, its plasma frequencies missed the measured ones by 13% in the median and were mostly too high, most of all in the magnets Fe and FeSn, at 1.7 and 2.6 times the measured."}, "notes": ["BoltzTraP2 interpolated the bands from 655 irreducible k-points. The sums over the Fermi surface are at 300 K, without spin–orbit coupling. The plasma frequency is Drude's, unscreened. All electrons are taken to have one mean free path λ, which isn't calculated. Correlations that make electrons heavier are left out."], "values": {"plasma_frequency_eV": 3.9, "rms_fermi_velocity_1e5_m_per_s": 7.6, "resistivity_times_mean_free_path_1e-16_ohm_m2": 25.9, "lowest_plasma_frequency_eV": 3.74, "highest_plasma_frequency_eV": 3.98, "resistivity_times_mean_free_path_along_best_axis_1e-16_ohm_m2": 25.3, "resistivity_times_mean_free_path_along_worst_axis_1e-16_ohm_m2": 27.2}, "structure": {"cell": {"a": 5.164, "c": 7.462}, "sites": [["Na", "1a", 0, 0, 0], ["Na", "1c", 0.5, 0.5, 0.5], ["Na", "2g", 0, 0.5, 0.2572], ["Mg", "1b", 0.5, 0.5, 0], ["In", "1d", 0, 0, 0.5], ["In", "2g", 0, 0.5, 0.752]], "relaxed_in": "r²SCAN", "starting_structure": "a calculated one from the Open Quantum Materials Database"}, "ground_state": {"method": "r²SCAN", "program": "dft", "energy_above_hull_meV_per_atom": 5, "magnetic_order": "none"}, "notes_on_the_results": {"notes": ["The plasma frequency is 3.98 eV in the ab plane and 3.74 along c, with a root mean square of 3.90. On their own k-mesh, these sums have 0.25 states per eV and atom at the Fermi level.", "The resistivity times λ is 25.3 × 10⁻¹⁶ Ω m² in the ab plane and 27.2 along c, with a harmonic mean of 25.9."]}, "run_times": {"this_property": ["r²SCAN single point with band energies, 2 runs (8 atoms, 216 k-points): 22 s (bands at 50 k-points) and 30 s (bands at 105 k-points) on 4 vCPUs (Intel Xeon).", "r²SCAN single point with band energies, 5 runs (8 atoms, 216 k-points): from 13 s (bands at 320 k-points) to 66 s (bands at 655 k-points) on 16 vCPUs (Intel Xeon), summing to 2.4 min.", "BoltzTraP2, band interpolation and Boltzmann transport, 4 runs (8 atoms): from 6 s (5 bands, 50 irreducible k-points) to 10 s (7 bands, 655 irreducible k-points) on 4 vCPUs (Intel Xeon), summing to 29 s.", "Together these used 43 vCPU-minutes."]}}